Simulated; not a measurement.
{"formula": "Y5AgS4", "space_group": "C2/m", "property": "relaxed structure and formation energy", "method": {"name": "r²SCAN", "program": "dft", "known_error": "On compounds other than oxides and halides in our tests, it missed measured formation enthalpies by 0.06 eV per atom and volumes by 1.6% on average. Its competing phases and elements may have used any of our builds. Put on one zero, their energies agreed within 0.13 meV per atom in nine of ten, but about one magnetic run in fifty ended in another state."}, "notes": ["A learned potential took the relaxation's first steps, and DFT finished it. No distortion of lower symmetry was looked for, except any that an order of spins or orbitals brings, so the crystal may be unstable against one.", "The hull is built from a list of measured and predicted phases of these elements, in the same method. Most of those were relaxed by a learned potential and then loosely by DFT, which in a few left the potential's cell as it was.", "In our tests the cohesive energies of 22 transition metals missed by 0.4 eV per atom on average, and a compound carries its elements' errors in proportion.", "The states at the Fermi level are averaged over about 0.1 eV.", "A label such as Y1 counts that element's sites, in the structure's order.", "The formation energy is relative to fcc Ag, hcp Y (ferromagnetic in r²SCAN, unlike the real metal; the moments lower that metal by about 40 meV per Y atom) and orthorhombic S₈.", "Our list of phases has no other structure of this formula, so none was compared."], "values": {"formation_energy_eV_per_atom": -1.84, "energy_above_hull_meV_per_atom": 35, "cohesive_energy_eV_per_atom": 5.37, "band_gap_eV": 0.0, "states_at_fermi_level_per_eV_per_atom": 0.48, "unenhanced_sommerfeld_coefficient_mJ_per_K2_per_mol_of_atoms": 1.14, "density_g_per_cm3": 5.11, "volume_Å3_per_atom": 22.11, "magnetic_order": "none", "dimensions_of_bonding": 3, "is_polar": false, "nearest_neighbours_Å": {"Y–S": 2.74, "Ag–Y": 2.85}, "neighbours": {"Ag": "6 Y (2 at 2.85 and 4 at 2.90 Å) [octahedron, angles 85 to 95°]", "Y1": "6 S at 2.78 Å [YS₆ octahedron]", "Y2": "5 S (1 at 2.74, 2 at 2.78 and 2 at 2.81 Å) and 1 Ag at 2.85 Å", "Y3": "4 S (2 at 2.75 and 2 at 2.84 Å) and 2 Ag at 2.90 Å [YS₄, with angles of 91, 94 and 174°]", "S1": "6 Y (2 at 2.75, 3 at 2.78 and 1 at 2.84 Å)", "S2": "6 Y at 2.74 to 2.84 Å"}, "shortest_distances_of_other_pairs_Å": {"Y–Y": 3.83, "Ag–Ag": 3.92}, "lowest_mixture_of_other_formulas": [{"formula": "YS", "space_group": "Fm-3m", "share_of_atoms": 0.8, "formation_energy_eV_per_atom": -2.264, "structure_is_from": "the Materials Project"}, {"formula": "YAg", "space_group": "Pm-3m", "share_of_atoms": 0.2, "formation_energy_eV_per_atom": -0.323, "structure_is_from": "the Materials Project"}], "energy_above_that_mixture_meV_per_atom": 35}, "structure": {"cell": {"a": 13.263, "b": 3.918, "c": 9.837, "beta": 120.11}, "sites": [["Ag", "2a", 0, 0, 0], ["Y", "2c", 0, 0, 0.5], ["Y", "4i", 0.2016, 0, 0.3055], ["Y", "4i", 0.3932, 0, 0.1066], ["S", "4i", 0.2009, 0, 0.794], ["S", "4i", 0.3999, 0, 0.5957]], "relaxed_in": "r²SCAN", "before_relaxation": {"source": "a calculated one from the Alexandria database", "space_group": "C2/m", "cell": {"a": 13.316, "b": 3.923, "c": 9.857, "beta": 120.22}, "sites": [["Ag", "2a", 0, 0, 0], ["Y", "2c", 0, 0, 0.5], ["Y", "4i", 0.2039, 0, 0.309], ["Y", "4i", 0.3915, 0, 0.1084], ["S", "4i", 0.2024, 0, 0.7945], ["S", "4i", 0.4013, 0, 0.5981]]}}, "notes_on_the_results": {"notes": ["Through its 6 S, Y1 shares edges with 12 Y, and corners with 6 Y (Y–S–Y 175 to 179°). Through its 5 S, Y2 shares edges with 8 Y, and corners with 9 Y (Y–S–Y 92 to 179°). Through its 4 S, Y3 shares edges with 5 Y, and corners with 10 Y (Y–S–Y 91 to 179°). That count leaves out Ag.", "No lower state came from starting with parallel spins. The first, coarse run had moments, which died in the relaxation."]}, "run_times": {"relaxation_and_ground_state": ["The learned potential PET-MAD, first guess at the structure, which DFT may not use (10 atoms): 12 s on 4 vCPUs (AMD EPYC).", "r²SCAN single point, 2 runs (10 atoms): 10 s (48 k-points, spin-polarised) and 10 s (144 k-points, light settings) on 4 vCPUs (AMD EPYC).", "r²SCAN single point, 3 runs (10 atoms): from 7 s to 11 s (both of those: 144 k-points, spin-polarised, light settings) on 16 vCPUs (AMD EPYC), summing to 28 s.", "r²SCAN relaxation, 2 runs (10 atoms, 200 k-points, spin-polarised, 5 steps): 20 to 21 s each on 16 vCPUs (AMD EPYC).", "r²SCAN single point with band energies (10 atoms, 200 k-points, bands at 283 k-points): 13 s on 16 vCPUs (AMD EPYC).", "Together these used 24 vCPU-minutes."]}}